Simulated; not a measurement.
{"formula": "Pt2CuAu", "space_group": "C2/m", "property": "orbital make-up of the electronic states", "method": {"name": "r²SCAN, with Löwdin's projections of the states", "program": "our DFT code", "known_error": "In our tests on 61 crystals, our DFT code and VASP agreed within 0.05 eV on a centre and 1 point on a share nine times in ten, but another choice of orbitals often changes a share by 10 to 60% of itself, and typically moves a centre by 0.1 eV, or by 0.3 for an early metal's d and 0.7 for a metal's p."}, "notes": ["Our DFT code projects the states on free atoms' orbitals, made orthogonal by Löwdin's method, and our own script averages over energy, so counts and shares are approximate.", "A shell's centre is the mean energy of the middle 80% of its filled states, over all its element's atoms, and its marks are the means around their 10% and 90% points. Its count includes its share of the bonds, so a formally empty shell has one too.", "Energies are from the Fermi level, and states are counted down to −12 eV. A shell may have gaps between its marks, so its centre is a mean and needn't be a level. Weight in a distant band can pull a mark far out, and the centre too.", "Densities of states are of both spins, and are converged to about 5%, except beside narrow peaks and in dips. Those at the Fermi level are averaged over about 0.1 eV, so beside a steep edge they take in its tail.", "The rest of the states lies in shells that aren't named, such as most elements' outer s, or in no orbital, as between the atoms. Most metals' empty p shells aren't projected on, so their neighbours' counts and shares take in part of that weight.", "These states are calculated without spin–orbit coupling, which would split Au 5d and Pt 5d."], "structure": {"cell": {"a": 9.319, "b": 2.774, "c": 4.737, "beta": 102.1}, "sites": [["Pt", "4i", 0.2577, 0, 0.759], ["Cu", "2a", 0, 0, 0], ["Au", "2d", 0, 0.5, 0.5]], "relaxed_in": "r²SCAN", "starting_structure": "a calculated one from the Alexandria database"}, "values": {"filled_shells": {"Pt 5d": {"electrons_per_atom": 9.0, "centre_eV": -3.14, "lower_mark_eV": -5.9, "upper_mark_eV": -0.7}, "Cu 3d": {"electrons_per_atom": 9.8, "centre_eV": -2.19, "lower_mark_eV": -3.9, "upper_mark_eV": -1.0}, "Au 5d": {"electrons_per_atom": 9.7, "centre_eV": -4.43, "lower_mark_eV": -6.3, "upper_mark_eV": -1.6}}, "states_at_the_fermi_level_per_eV_per_atom": 0.44, "mean_states_per_eV_per_atom_in_ranges_from_the_fermi_level": {"−1.5 to 0 eV": 1.36, "−0.3 to 0 eV": 0.55, "0 to 0.3 eV": 0.42, "0 to 1.5 eV": 0.35}, "shares_at_the_fermi_level_percent": {"Pt 5d": 69, "Cu 3d": 7, "Au 5d": 6, "the rest": 19}, "states_at_the_fermi_level_per_eV_per_atom_of_its_element": {"Pt 5d": 0.61, "Cu 3d": 0.11, "Au 5d": 0.1}}, "ground_state": {"method": "r²SCAN", "program": "our DFT code", "energy_above_hull_meV_per_atom": 30, "magnetic_order": "none"}, "notes_on_the_results": {"notes": ["Within 1.5 eV of the Fermi level the density of states, per eV and atom and averaged over about 0.1 eV, is highest (1.97) at −1.25 eV. Within 1.5 eV of the Fermi level it is lowest (0.28) at the upper end of that range."]}, "run_times": {"this_property": ["Our DFT code, r²SCAN single point with density of states (4 atoms, 1,352 k-points, 8,750-point k-mesh for the density of states): 63 s on 16 vCPUs (Intel Xeon)."]}}